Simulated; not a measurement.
{"material": "amorphous Ni₆₉Nb₂₄W₇", "family": "amorphous metals", "design": {"base": "Ni", "second": "W", "second_percent": 7, "third": "Nb", "third_percent": 24, "fourth": null, "fourth_percent": 0}, "nominal_atomic_percent": {"Nb": 24.0, "Ni": 69.0, "W": 7.0}, "method": "The learned potential PET-MAD-S 1.6 cooled 6 melts of about 100 atoms (starting temperature 1900 to 2100 K) at 15 to 16 K/ps, with its pressure corrected to DFT's, to 45% of their starting temperature, and then to 300 K in a few ps. r²SCAN then relaxed each glass's atoms and volume at 0 K. So fast a quench leaves more disorder than a real glass has, and the composition may really crystallise or unmix. VASP then calculated the cells in r²SCAN at one k-point, without spin. A cell counts as relaxed if no force is over 0.15 eV/Å. For the moduli, our DFT code relaxed the atoms of each cell further, to a tolerance of 0.01 eV/Å, in r²SCAN at one k-point, at VASP's volume and with spin treated as in VASP. In the cells that gave moduli, atoms moved by up to 0.36 Å, so some of the moduli are of a slightly different structure from the other values'. Our DFT code then relaxed the atoms again under each of six strains, at ±1%. A cell gives no moduli if an atom then moves by over 0.15 Å. The cells that stay elastic may be stiffer than the others. A standard error from two or three cells can be far too small. One k-point is coarse for a metal, so a finer mesh could move the moduli either way. The moduli are Voigt's averages, an upper bound. Neighbours are counted within the mean of their solid-angle shells, and their means are over the atoms. The mean bond length averages each kind of bond's median. In the list of neighbours alone, the pairs of Nb with any metal are instead counted up to the first minimum in each pair's radial distribution function, pooled over our metallic glasses: 3.90 Å for Nb–Nb, 3.58 Å for Nb–Ni and 3.88 Å for Nb–W. Those minima are broad, and cutoffs that were 0.1 Å shorter would lower the count around Nb by 2%. The longest of those pairs needn't touch. The solid-angle shells leave out a large atom's furthest neighbours, so the mean coordination number is under this list's average of 13.1, and the mean bond length is shorter than it would be over this list's pairs. Counts up to those minima weren't in the check against measurements. The formation energy is from the elements' crystals and molecules, whose runs had their own cutoff and k-meshes, with no correction.", "check_against_measurements": {"summary": "Against measurements on amorphous metals, this method's mean error, and its root-mean-square error in a change, were: density 3% high and 9% (31 cases); Young's modulus 9% low and 17% (58 cases, and 2 with no value). Over amorphous materials of all sorts, they were 1% high and 2% for 50 bond lengths, and 1% high and 13% for 53 coordination numbers. No formation energy or thermal conductivity was compared. Magnetisations were compared almost only for alloys rich in Fe, Co and Ni. The spins start parallel, so a dilute alloy can keep a moment here and really be no ferromagnet, as Co₄₅Y₅₅ did, with 0.12 T. Moduli for which DFT relaxed the atoms under strain, as here, weren't compared with measurements. In those that were, a learned potential proposed how the atoms shift, which relaxes them less fully, and so gives stiffer values. So this record's method is probably further below measured moduli, on average, than that comparison shows.", "properties": {"density": {"bar": "missed, with an error in a change of 9%, against a bar of 5.5% and 80% for predicting no change", "least_change_taken_as_resolved": "10%"}, "Young's modulus": {"bar": "unchecked", "least_change_taken_as_resolved": "22%"}}}, "density_g_per_cm3": {"mean": 9.909, "standard_error": 0.006, "cells": 6}, "youngs_modulus_gpa": {"mean": 130.682, "standard_error": 6.298, "cells": 3}, "mean_coordination": {"mean": 12.11, "standard_error": 0.055, "cells": 6}, "mean_bond_length_angstrom": {"mean": 2.609, "standard_error": 0.003, "cells": 6}, "formation_energy_ev_per_atom": {"mean": -0.059, "standard_error": 0.003, "cells": 6}, "reuss_lower_bound_on_youngs_modulus_gpa": 111.859, "neighbours": {"Nb": {"Nb": {"number": 3.431, "median_distance_angstrom": 3.254}, "Ni": {"number": 11.306, "median_distance_angstrom": 2.66}, "W": {"number": 1.125, "median_distance_angstrom": 3.061}}, "Ni": {"Nb": {"number": 3.932, "median_distance_angstrom": 2.66}, "Ni": {"number": 7.082, "median_distance_angstrom": 2.508}, "W": {"number": 0.952, "median_distance_angstrom": 2.599}}, "W": {"Nb": {"number": 3.857, "median_distance_angstrom": 3.061}, "Ni": {"number": 9.381, "median_distance_angstrom": 2.599}, "W": {"number": 0.857, "median_distance_angstrom": 2.764}}}, "notes_on_the_results": {"remarks": ["Cell 1 gave no elastic constants. An atom moved by over 0.15 Å under a strain of 1%, which doesn't count as elastic.", "Cell 5 gave no elastic constants. An atom moved by over 0.15 Å under a strain of 1%, which doesn't count as elastic.", "Cell 6 gave no elastic constants. They came out unstable."]}, "run_times": ["tight r²SCAN relaxation in our DFT code, 6 runs (100 atoms): 27 to 52 s each on 16 vCPUs (AMD EPYC).", "r²SCAN relaxations in our DFT code at a strain of each sign, 28 runs (100 atoms): 53 to 244 s each on 16 vCPUs (AMD EPYC)."]}